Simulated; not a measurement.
{"formula": "Ca2Au3Al4Ge2", "space_group": "Cmmm", "property": "optical response and colour of a metal", "method": {"name": "r²SCAN", "program": "dft", "known_error": "In our tests on 21 metals, its reflectance near 633 nm missed the measured one by 4 percentage points in the median, but by 19 to 28 in copper, TiN and AuAl₂, and in an earlier test by 38 in VN."}, "notes": ["The spectrum is that of independent particles, without local fields or spin–orbit coupling. The free electrons' damping isn't calculated, but taken as 0.1 eV. The transitions between bands are smeared by 0.1 eV, and their lifetimes, which would smooth peaks and dips, are left out.", "A reflectance is a flat surface's at normal incidence, and the colour is that of its mirror reflection in daylight. They and ε are means over polarisations. The film is free-standing and has that mean ε, and the sunlight is AM1.5G. The sphere is far smaller than the wavelength, and a value for a range is a mean over photon energy. The dip is the lowest clear local minimum from 390 to 750 nm, and its place is only rough.", "r²SCAN puts the filled d bands of Au too high, so any transitions from them begin too low, in a true metal by some tenths of an eV.", "The lowest plasmon is taken as the first energy at which ε₁ rises through zero with an ε₂ under 2, or under 5 if that zero is sharp. The strongest peak of energy loss can lie far higher. Over 8 eV ε₁ often grazes zero, so the plasmon can be many eV wide, and another zero could have counted. Its energy hasn't been tested against measurement."], "values": {"unscreened_plasma_energy_of_free_electrons_eV": 5.12, "least_unscreened_plasma_energy_over_polarisations_eV": 3.65, "polarisation_of_plasmon_and_onset": "along a", "lowest_plasmon_eV": 14.16, "interband_onset_eV": null, "reflectance_percent": {"450 nm": 42, "550 nm": 38, "633 nm": 49, "650 nm": 51}, "permittivity_at_633_nm": {"ε1": -3.0, "ε2": 11}, "dip_in_reflectance": {"wavelength_nm": 520, "reflectance_percent": 35}, "interband_ε2": {"0.5 eV": 51, "0.75 eV": 31, "1 eV": 26, "1.25 eV": 20, "1.5 eV": 14, "2 eV": 10, "3 eV": 14, "5 eV": 6.1}, "plasmonic_quality_−ε1/ε2_at_633_nm": 0.28, "colour_CIELAB": {"L*": 70, "a*": 11, "b*": -1, "C*": 11}, "sunlight_absorbed_by_an_opaque_piece_percent": 40, "daylight_through_a_10_nm_film_percent": 42, "width_of_hyperbolic_range_eV": 0.0, "absorption_of_a_small_sphere_in_water_um2_per_um3": {"400 to 700 nm": 19, "700 to 1350 nm": 7.4}, "mean_interband_ε2_from_800_to_2500_nm": 27}, "structure": {"cell": {"a": 4.167, "b": 24.799, "c": 4.286}, "sites": [["Ca", "4i", 0, 0.1748, 0], ["Au", "2a", 0, 0, 0], ["Au", "4j", 0, 0.3796, 0.5], ["Al", "4i", 0, 0.4384, 0], ["Al", "4j", 0, 0.0598, 0.5], ["Ge", "4j", 0, 0.2779, 0.5]], "relaxed_in": "r²SCAN", "starting_structure": "a calculated one, made by putting other elements into a structure from the Materials Project or the Crystallography Open Database and relaxing it with the learned potential PET-OMat"}, "ground_state": {"method": "r²SCAN", "program": "dft", "energy_above_hull_meV_per_atom": 0, "magnetic_order": "none"}, "notes_on_the_results": {"notes": ["The free electrons' plasma energy is 5.12 eV (5.9 along a, 3.6 along b and 5.5 along c). The plasmon is given for light polarised along a, where the crystal conducts best. That polarisation's ε₁ first rises through zero at 2.21 eV, but with an ε₂ of 8.2 that is too damped to count as a plasmon. The lowest zero that is sharp, or has little loss, is the plasmon at 14.16 eV.", "Up to 8 eV, the mean ε₂ of the transitions between bands has a local peak of 16 at 3.2 eV. For light polarised along a, the ε₂ of the transitions between bands is already over 1 at 0.3 eV, the lowest energy that is looked at, so no onset is given. A clear window, in which it stays under 1 just above the plasmon, is looked for only where the plasmon lies under 5 eV.", "At 633 nm, by axis, ε is −4.1 + 9.6i along a, −3.7 + 16i along b and −1.3 + 6.0i along c. Depending on the polarisation, it reflects 52% along a, 55% along b and 39% along c, a contrast of 16 points.", "Between 0.5 and 5 eV, a small sphere of it in water absorbs with its most prominent peak at 2.17 eV, where its cross-section for each volume is 23 μm² per μm³ and ε is 0.53 + 5.9i for the polarisation that absorbs most. By 5 eV that cross-section has risen further, to 82. The sphere's plasmon needs ε₁ near −3.5 and a small ε₂.", "From 2.11 eV to 2.34 eV, ε₁ is negative for one polarisation and positive for another, and that is the widest of several such stretches. But to count as hyperbolic it has to be larger in size than ε₂ in both, and no such range is 0.05 eV wide. Within that stretch it comes nearest at 2.23 eV, where ε is 0.29 + 8.1i along a, −2.6 + 13i along b and 1.2 + 5.7i along c."]}, "run_times": {"this_property": ["r²SCAN single point with independent-particle optics (11 atoms, 384 k-points, 74 empty bands): 33 min on 4 vCPUs (AMD EPYC)."]}}